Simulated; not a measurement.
{"formula": "BaSr2O3", "space_group": "P-3m1", "property": "point defect", "of": {"defect": "interstitial O"}, "method": {"name": "r²SCAN supercell at one k-point, searched from several starting structures in PBEsol, corrected for its size, and set against HSE06's band edges", "program": "VASP 6.6.1, with our DFT code for the band edges and the permittivity, and pydefect 0.10.1 for the correction", "known_error": "This sort of defect wasn't checked systematically, but donors' levels deeper than 0.1 eV were 0.4 eV from measured ones on average, and anion vacancies' 0.6 eV; formation energies were 0.5 eV off for Schottky and Frenkel pairs, nearly all in halides, and a like calculation of neutral oxygen vacancies was 0.8 eV off."}, "notes": ["Charges from 0 to −2 were calculated, in a supercell of 54 atoms whose images lie 11.2 Å apart. There, at one mean-value k-point, away from Γ, VASP relaxed nine defect structures with PBEsol, and then, with r²SCAN, the best at each charge that the defect held. A relaxation stops, often at its first step in the second functional, once it is predicted to gain under 4 meV more in the first or 8 meV in the second, and that gain is counted. One that runs out of steps may have up to 50 meV left. The size correction (after Kumagai and Oba) uses a static permittivity of 23 to 25 by axis.", "The remaining notes are on the crystal's structure and ground state.", "The gap in r²SCAN is typically 20 to 30% too narrow, by our tests."], "structure": {"cell": {"a": 3.731, "c": 9.195}, "sites": [["Ba", "1a", 0, 0, 0], ["Sr", "2d", "1/3", "2/3", 0.3404], ["O", "1b", 0, 0, 0.5], ["O", "2d", "1/3", "2/3", 0.8189]], "relaxed_in": "r²SCAN", "starting_structure": "a calculated one from the Open Quantum Materials Database"}, "values": {"host_band_gap_eV": 4.16, "stable_charges": [0, -2], "further_charges_may_be_stable": true, "transition_levels": [{"charges": "0/-2", "above_valence_band_eV": 2.66, "below_conduction_band_eV": 1.49}], "formation_energy_with_fermi_level_at_valence_band_top_eV": {"0": 1.24, "-1": 4.33, "-2": 6.57}, "formation_energy_with_fermi_level_in_mid_gap_eV": 1.24, "growth_for_these_energies": {"favours_the_defect": "most", "chemical_potentials_from_elements_at_0_K_eV": {"O": -1.1}, "in_equilibrium_with": ["the phases into which the crystal would decompose, in its place", "O₂ gas at 1000 K and 1 bar"]}, "opposite_growth": {"chemical_potentials_from_elements_at_0_K_eV": {"O": -5.46}, "in_equilibrium_with": ["the phases into which the crystal would decompose, in its place", "solid BaO from the Materials Project", "solid Ba₂O from our own calculations"], "adds_to_formation_energy_eV": 4.36}, "capture_of_a_carrier": {"charge_before": -2, "captures": "hole", "zero_phonon_line_eV": 2.24, "relaxation_energy_eV": 1.17, "mean_phonon_energy_meV": 23, "huang_rhys_factor": 50.1, "classical_barrier_to_nonradiative_capture_eV": 0.25, "emission_peak_if_radiative_eV": 1.08, "emission_width_at_300_K_eV": 0.6}}, "ground_state": {"method": "r²SCAN", "program": "our DFT code", "energy_above_hull_meV_per_atom": 20, "magnetic_order": "none"}, "notes_on_the_results": {"notes": ["Aligned by the mean electrostatic potential, HSE06's valence-band top lies 0.74 eV below r²SCAN's, and its conduction-band bottom 0.32 eV above r²SCAN's, whose gap is 3.09 eV with the supercell's settings. Unless it is said below, a deep level stays put while those edges move, so its depth changes by that edge's shift.", "The level (0/−2) takes more than one electron at once (negative U), and there the charge −1 lies 0.42 eV higher.", "At a charge of −2, it has 1 Sr at 2.28 Å, 3 Ba at 2.33 Å and 3 O at 2.73 Å. At a charge of 0, it has 1 O at 1.45 Å, and one O atom has moved 0.8 Å away from it.", "These energies put the crystal 20 meV per atom above its competing phases of other formulas, which is within the functional's error, so it is taken as level with them, which narrows the chemical potentials' range or fixes them. From its element at 0 K, whatever else that would form, it costs 1.10 eV less.", "At a charge of −2 the defect can capture a hole from the valence-band top, which frees 2.24 eV. The atoms then move, by 5.0 amu^½ Å in mass-weighted distance, and give 1.17 eV to phonons, so the emission peaks at 1.08 eV. Of that relaxation, 0.45 eV is the correction for the cell's size, mostly for the ions' polarisation beyond it. The motion and its forces are only those within the cell. By the forces that set off that motion, the phonons' mean energy is 23 meV, and so the Huang–Rhys factor is 50. That makes the band 0.39 eV wide at half its height in the cold, and 0.60 eV at 300 K. The two states' parabolas cross 0.25 eV up, which is the classical barrier to capture without light. Any error in HSE06's gap passes into these energies. This capture is at the level (−1/−2), 2.24 eV above the valence-band top and 1.91 eV below the conduction-band bottom. That isn't among the levels above, since the state at a charge of −1 misses being stable by 0.42 eV where it comes nearest. In that state, with one unpaired electron and 90% of the atoms' spin on two O, it has 1 O at 2.16 Å, 1 Sr at 2.28 Å and 3 Ba at 2.37 to 2.55 Å. Stiff modes rule the phonons' mean energy, so the Huang–Rhys factor is a lower bound. The hole is taken from its band's edge, though by this method it first traps itself in this crystal, by 0.47 eV, which would lower the zero-phonon line by as much. In our tests in GaN, this method's emission peaks were 0.15 to 0.9 eV too low.", "No run was made at a positive charge, since the search stops where PBEsol shows no level of the defect's own for more holes, so such a state isn't ruled out.", "O₂ is taken as no richer than at 1000 K and 1 bar, and all else is at 0 K. With the Fermi level less than 0.87 eV below the conduction-band bottom its energy is below zero, so it would form until it had pushed the Fermi level back.", "Each charge's spin was chosen at a k-point that splits degenerate levels, and in PBEsol unless another came close there, so a higher one may be the true one. Only its likeliest places were calculated, so a lower one may have been missed. Only the nearest neighbours are listed, so longer bonds may be left out. HSE06 often makes so wide a gap too narrow, by a few tenths of an eV or, in the widest, by over 2 eV, so levels may lie further from one edge or both than is given, and one just inside the true gap may be missed. The edges' error also passes into the formation energies of charged states, and of those with a shallow or localised carrier."]}, "run_times": {"this_property": ["Our DFT code, r²SCAN single point (6 atoms, 72 k-points): 3 s on 4 vCPUs (Intel Xeon 6975P-C).", "Our DFT code, HSE06 single point with band energies (6 atoms, 50 k-points, bands at 1 k-point): 14 s on 16 vCPUs (AMD EPYC).", "Our DFT code, r²SCAN single point with band energies (6 atoms, 243 k-points, bands at 4 k-points): 5 s on 4 vCPUs (Intel Xeon 6975P-C).", "Our DFT code, r²SCAN DFPT Γ-point phonons, permittivity and Born charges with their ground state (6 atoms, 72 k-points, further k-points of its own for the field's response): 23 s on 4 vCPUs (Intel Xeon Platinum 8488C).", "pydefect, finite-size charge corrections, 8 runs: 2 to 3 s each on 4 vCPUs (AMD EPYC), summing to 19 s.", "Its runs, timed or not, include those on the perfect crystal, and any on an element, but not those behind its hull of competing phases."]}}